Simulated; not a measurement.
{"formula": "CrRu2Zn", "space_group": "P4/mmm", "property": "relaxed structure and formation energy", "method": {"name": "r²SCAN", "program": "dft", "known_error": "On magnetic metals in our tests, it missed measured formation enthalpies by 0.08 eV per atom and volumes by 2% on average. Its competing phases and elements may have used any of our builds. Put on one zero, their energies agreed within 0.13 meV per atom in nine of ten, but about one magnetic run in fifty ended in another state."}, "notes": ["A learned potential took the relaxation's first steps, and DFT finished it. No distortion of lower symmetry was looked for, except any that an order of spins or orbitals brings, so the crystal may be unstable against one.", "The hull is built from a list of measured and predicted phases of these elements, in the same method. Most of those were relaxed by a learned potential and then loosely by DFT, which in a few left the potential's cell as it was.", "In our tests the cohesive energies of 22 transition metals missed by 0.4 eV per atom on average, and a compound carries its elements' errors in proportion.", "The states at the Fermi level are averaged over about 0.1 eV.", "r²SCAN puts the magnetic metals Cr, Fe and Co too low in energy beside many of their compounds, so one that has been made can seem unstable, most of all where that element is among its competing phases. In our tests, the formation energies of CoSb, Co₂P, Zr₂Co, HfCo₂, FeGe, FeSi and Cr₃Si lay about 0.1 to 0.2 eV per atom above measured ones, but those of Pt's alloys with Cr or Fe (CrPt₃, FePt, FePt₃ and Fe₃Pt) lay about as far below.", "r²SCAN can give a metal moments that are too large, or that the real one lacks, and can choose the wrong order."], "caution": "Some of these results are doubtful; see the notes after them.", "values": {"formation_energy_eV_per_atom": 0.025, "energy_above_hull_meV_per_atom": 83, "cohesive_energy_eV_per_atom": 4.36, "band_gap_eV": 0.0, "states_at_fermi_level_per_eV_per_atom": 0.8, "unenhanced_sommerfeld_coefficient_mJ_per_K2_per_mol_of_atoms": 1.89, "density_g_per_cm3": 10.13, "volume_Å3_per_atom": 13.09, "magnetic_order": "ferromagnetic", "kind_of_order_is_decided_in_this_method": false, "net_moment_μB_per_formula_unit": 0.88, "dimensions_of_bonding": 3, "is_polar": false, "nearest_neighbours_Å": {"Cr–Ru": 2.54, "Ru–Zn": 2.61}, "neighbours": {"Cr": "8 Ru at 2.54 Å and 4 Cr at 2.92 Å", "Ru": "4 Cr at 2.54 Å, 4 Zn at 2.61 Å and 6 Ru (4 at 2.92, 1 at 2.95 and 1 at 3.18 Å)", "Zn": "8 Ru at 2.61 Å and 4 Zn at 2.92 Å"}, "shortest_distances_of_other_pairs_Å": {"Cr–Zn": 3.07}, "lowest_mixture_of_other_formulas": [{"formula": "Ru", "share_of_atoms": 0.417}, {"formula": "RuZn3", "space_group": "I4/mmm", "share_of_atoms": 0.333, "formation_energy_eV_per_atom": -0.175, "structure_is_from": "the Materials Project"}, {"formula": "Cr", "share_of_atoms": 0.25}], "energy_above_that_mixture_meV_per_atom": 83}, "structure": {"cell": {"a": 2.922, "c": 6.131}, "sites": [["Cr", "1a", 0, 0, 0], ["Ru", "2h", 0.5, 0.5, 0.2408], ["Zn", "1b", 0, 0, 0.5]], "relaxed_in": "r²SCAN", "before_relaxation": {"source": "a calculated one from the Alexandria database", "space_group": "P4/mmm", "cell": {"a": 2.939, "c": 6.2}, "sites": [["Cr", "1a", 0, 0, 0], ["Ru", "2h", 0.5, 0.5, 0.2371], ["Zn", "1b", 0, 0, 0.5]]}}, "notes_on_the_results": {"notes": ["The formation energy is relative to antiferromagnetic bcc Cr, hcp Ru and hcp Zn.", "Another structure of this formula, one built by analogy with a form of VRu₂Zn, in space group Fm-3m, lies 32 meV per atom above the crystal.", "The magnetic order is undecided, since the lowest states are too close to rank with confidence."]}, "run_times": {"relaxation_and_ground_state": ["The learned potential PET-OMat, first guess at the structure, which DFT may not use (4 atoms): 12 s on 4 vCPUs (Intel Xeon).", "r²SCAN single point, 6 runs (4 atoms, spin-polarised): from 9 s (192 k-points) to 23 s (784 k-points, light settings) on 4 vCPUs (AMD EPYC), summing to 1.7 min.", "r²SCAN relaxation, 3 runs (4 atoms): from 10 s (726 k-points, 7 steps) to 20 s (576 k-points, spin-polarised, 7 steps) on 4 vCPUs (AMD EPYC), summing to 48 s.", "r²SCAN relaxation, 8 runs (spin-polarised): from 10 s (8 atoms, 288 k-points, 7 steps) to 80 s (16 atoms, 210 k-points, 9 steps) on 16 vCPUs, summing to 3.3 min.", "r²SCAN single point, 13 runs: from 5 s (4 atoms, 800 k-points, light settings) to 19 s (8 atoms, 864 k-points, spin-polarised) on 4 vCPUs (AMD EPYC), summing to 2.6 min.", "r²SCAN single point, 5 runs (spin-polarised): from 10 s (16 atoms, 250 k-points, light settings) to 65 s (16 atoms, 1,024 k-points) on 16 vCPUs, summing to 2.3 min.", "r²SCAN single point with band energies (4 atoms, 4,096 k-points, bands at 364 k-points, spin-polarised): 11 s on 16 vCPUs (AMD EPYC).", "Together these used 1.9 vCPU-hours."]}}